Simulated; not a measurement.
{"formula": "Hf3VC2As2", "space_group": "P3m1", "property": "electric field gradients and quadrupole couplings", "method": {"name": "r²SCAN", "program": "dft", "known_error": "In our tests on 74 crystals, none a known magnet or with a U, 83 quadrupole couplings lay typically 10% from the measured ones, but small ones can be far off, and in four salts with nearly degenerate d orbitals Fe's Mössbauer splittings were mostly 1.6 to 3 times too large."}, "notes": ["The gradients are for atoms at rest. Vzz is the tensor's principal value of largest size. A coupling is the size of eQVzz/h, for the isotope's tabulated quadrupole moment Q (Stone, IAEA, INDC(NDS)-0833, 2021). A site's number counts its element's sites in the structure's order.", "Spin–orbit coupling is left out, which can move the gradients at and beside Hf. In our tests it moved some heavy elements' by next to nothing, and Bi's in Bi₂Se₃ by over half.", "The gradients are those of the magnetic state, whose order, uneven filling of the orbitals or slight distortion can give a site a gradient or an asymmetry that the structure's symmetry forbids. Where it makes a site's atoms differ, the largest is given. An NQR line leaves out the hyperfine field of that order, which would split it.", "The remaining notes are on the crystal's structure and ground state.", "A non-collinear magnetic order, of which none was calculated, may be lower.", "r²SCAN can give a metal moments that are too large, or that the real one lacks, and can choose the wrong order."], "caution": "The crystal's structure or ground state is in some doubt; see the notes after the results.", "values": {"sites": {"Hf1": {"Vzz_1e21_V_per_m2": 4.36, "asymmetry": 0.17, "isotope": "177Hf", "quadrupole_coupling_size_MHz": 355, "highest_NQR_line_MHz": 76.0}, "Hf2": {"Vzz_1e21_V_per_m2": -1.49, "asymmetry": 0.53, "isotope": "177Hf", "quadrupole_coupling_size_MHz": 121, "highest_NQR_line_MHz": 25.2}, "Hf3": {"Vzz_1e21_V_per_m2": 0.79, "asymmetry": 0.74, "isotope": "177Hf", "quadrupole_coupling_size_MHz": 64.3, "highest_NQR_line_MHz": 13.0}, "V": {"Vzz_1e21_V_per_m2": -1.21, "asymmetry": 0.5, "isotope": "51V", "quadrupole_coupling_size_MHz": 1.52, "highest_NQR_line_MHz": 0.318}, "C1": {"Vzz_1e21_V_per_m2": 0.16, "asymmetry": 0.29}, "C2": {"Vzz_1e21_V_per_m2": 0.2, "asymmetry": 0.1}, "As1": {"Vzz_1e21_V_per_m2": -5.58, "asymmetry": 0.15, "Vzz_axis": "along c", "isotope": "75As", "quadrupole_coupling_size_MHz": 42.0, "highest_NQR_line_MHz": 21.1}, "As2": {"Vzz_1e21_V_per_m2": -2.29, "asymmetry": 0.26, "Vzz_axis": "along c", "isotope": "75As", "quadrupole_coupling_size_MHz": 17.2, "highest_NQR_line_MHz": 8.7}}}, "structure": {"cell": {"a": 3.375, "c": 12.049}, "sites": [["Hf", "1a", 0, 0, 0], ["Hf", "1a", 0, 0, 0.3133], ["Hf", "1b", "1/3", "2/3", 0.5204], ["V", "1b", "1/3", "2/3", 0.8154], ["C", "1c", "2/3", "1/3", 0.4166], ["C", "1c", "2/3", "1/3", 0.9025], ["As", "1a", 0, 0, 0.6793], ["As", "1b", "1/3", "2/3", 0.1577]], "relaxed_in": "r²SCAN", "starting_structure": "a calculated one from the Open Quantum Materials Database"}, "ground_state": {"method": "r²SCAN", "program": "dft", "energy_above_hull_meV_per_atom": 55, "magnetic_order": "antiferromagnetic"}, "notes_on_the_results": {"notes": ["By Löwdin's projections, As1's p orbital along the axis of Vzz holds 1.32 electrons, and the two across it 1.23 each on average; As2's p orbital along the axis of Vzz holds 1.32 electrons, and the two across it 1.25 each on average. These counts move charge from anions to cations, so they compare only between sites with like neighbours, and to about 0.03 electron. In our tests an imbalance of under 0.2 electron followed the gradient poorly.", "At Hf1, Hf2, Hf3, V, C1 and C2, a coarser mesh of k-points may change the gradient by up to a quarter, or by 0.04 × 10²¹ V/m² where it is small.", "The remaining notes are on the crystal's structure and ground state.", "In its magnetic order, a distortion strains the crystal by up to 0.2% and shifts atoms by up to 0.01 Å, which is averaged out in the structure that is given."]}, "run_times": {"this_property": ["r²SCAN single point with electric field gradients, 2 runs (16 atoms, spin-polarised): 4.0 min (360 k-points) and 6.4 min (784 k-points) on 16 vCPUs (AMD EPYC).", "r²SCAN single point (16 atoms, 360 k-points, spin-polarised): 4.2 min on 16 vCPUs (AMD EPYC).", "Together these used 3.9 vCPU-hours."]}}